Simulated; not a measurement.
{"formula": "NiAl", "space_group": "Pm-3m", "property": "the elastic constants, and the bulk, shear and Young's moduli", "method": {"name": "small strains, starting from the crystal as relaxed in AM05", "program": "VASP 6.6.1", "run_in": "AM05", "as_run": ["VASP strained the relaxed crystal, in AM05."], "in_general": "The cell is strained slightly along each independent direction, its atoms are relaxed, and the elastic constants are read from the stresses, in the ground state's own method and magnetic order. The moduli are Hill's means for a dense polycrystal at 0 K. They say how a perfect crystal gives at first, and nothing of when it yields or breaks. Our DFT code, VASP or ABINIT gives the forces and stresses, and our own scripts fit the constants to them. Outside our DFT code they also relax the atoms, and they correct VASP's stress for its cutoff."}, "notes": ["VASP strained the relaxed crystal, in AM05."], "caution": "Some of these results are doubtful; see the notes after them.", "values": {"bulk_modulus_in_GPa": 175, "shear_modulus_in_GPa": 82, "Young's_modulus_in_GPa": 213}, "structure": {"cell": {"a": 2.862}, "sites": [["Ni", "1a", 0, 0, 0], ["Al", "1b", 0.5, 0.5, 0.5]], "relaxed_in": "AM05", "starting_structure": "a measured one from the Crystallography Open Database"}, "notes_on_the_results": {"notes": ["Elastic constants in GPa (atoms relaxed under strains of about 2%): C₁₁ = 230, C₁₂ = 148, C₄₄ = 130.", "A polycrystal, by Hill's mean: bulk modulus 175 GPa, shear modulus 82.2 GPa, Young's modulus 213 GPa, Poisson's ratio 0.30. The crystal is so anisotropic that the mean is only a rough guide, since Reuss's and Voigt's bounds put the shear modulus between 69.9 and 94.6 GPa."]}, "run_times": {"this_calculation": ["The learned potential PET-OMat, finite-difference Hessian to precondition DFT's relaxation, 2 runs (2 atoms): 1 s each on 4 vCPUs (Intel Xeon).", "VASP, AM05 relaxation in a fixed cell for the elastic constants, 2 runs (2 atoms, 28×28×28 k-mesh, 1 step): 2.2 to 2.4 min each on 16 vCPUs.", "Together these used 75 vCPU-minutes."]}}